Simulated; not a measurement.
{"formula": "YScPd2", "space_group": "P4/mmm", "property": "Bader charges", "method": {"name": "r²SCAN, with Bader's analysis of the density", "program": "our DFT code", "known_error": "In our tests on over 100 crystals, our DFT code's and VASP's mean charges of an element differed by 0.01 e in the median, and by about 0.3 e at most, in perchlorates, where our DFT code's match a calculation with all the electrons."}, "notes": ["A Bader charge is not an oxidation state: in a salt it's usually smaller, and in an alloy it also counts how the atoms share the space.", "Our own script averages the atoms' charges, and gives any maximum of the density on a bond between two like atoms of a non-metal or metalloid to those atoms.", "Electrons between the atoms, as in an electride, count as an atom's unless the density has a maximum there."], "values": {"mean_charges_e": {"Y": 1.63, "Sc": 1.6, "Pd": -1.62}, "mean_basin_volumes_Å3": {"Y": 15.5, "Sc": 11.0, "Pd": 26.0}}, "structure": {"cell": {"a": 3.388, "c": 6.835}, "sites": [["Y", "1a", 0, 0, 0], ["Sc", "1b", 0, 0, 0.5], ["Pd", "2h", 0.5, 0.5, 0.2739]], "relaxed_in": "r²SCAN", "starting_structure": "a calculated one from the Alexandria database"}, "ground_state": {"method": "r²SCAN", "program": "our DFT code", "energy_above_hull_meV_per_atom": 29, "magnetic_order": "none"}, "run_times": {"this_property": ["Our DFT code, r²SCAN single point with Bader charges (4 atoms, 2,700 k-points): 16 s on 4 vCPUs (AMD EPYC)."]}}